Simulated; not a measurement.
{"formula": "MgTiNb", "space_group": "Cmme", "property": "relaxed structure and formation energy", "method": {"name": "r²SCAN", "program": "dft", "known_error": "On alloys and other crystals with few anions or none in our tests, it missed measured formation enthalpies by 0.05 eV per atom and volumes by 1.5% on average. Its competing phases and elements may have used any of our builds. Put on one zero, their energies agreed within 0.13 meV per atom in nine of ten, but about one magnetic run in fifty ended in another state."}, "notes": ["A learned potential took the relaxation's first steps, and DFT finished it. No distortion of lower symmetry was looked for, except any that an order of spins or orbitals brings, so the crystal may be unstable against one.", "The hull is built from a list of measured and predicted phases of these elements, in the same method. Most of those were relaxed by a learned potential and then loosely by DFT, which in a few left the potential's cell as it was.", "In our tests the cohesive energies of 22 transition metals missed by 0.4 eV per atom on average, and a compound carries its elements' errors in proportion.", "The states at the Fermi level are averaged over about 0.1 eV.", "The formation energy is relative to hcp Mg, ω-Ti (lower in r²SCAN than its usual form) and bcc Nb.", "Our list of phases has no other structure of this formula, so none was compared.", "r²SCAN can give a metal moments that are too large, or that the real one lacks, and can choose the wrong order."], "caution": "Some of these results are doubtful; see the notes after them.", "structure": {"cell": {"a": 3.36, "b": 4.718, "c": 14.344}, "sites": [["Mg", "4g", 0, 0.25, 0.0919], ["Ti", "4g", 0, 0.25, 0.734], ["Nb", "4g", 0, 0.25, 0.4199]], "relaxed_in": "r²SCAN", "before_relaxation": {"source": "a calculated one from the Alexandria database", "space_group": "Cmme", "cell": {"a": 3.378, "b": 4.742, "c": 14.258}, "sites": [["Mg", "4g", 0, 0.25, 0.0928], ["Ti", "4g", 0, 0.25, 0.7325], ["Nb", "4g", 0, 0.25, 0.4193]]}}, "values": {"formation_energy_eV_per_atom": 0.046, "energy_above_hull_meV_per_atom": 46, "cohesive_energy_eV_per_atom": 4.23, "band_gap_eV": 0.0, "states_at_fermi_level_per_eV_per_atom": 0.88, "unenhanced_sommerfeld_coefficient_mJ_per_K2_per_mol_of_atoms": 2.07, "density_g_per_cm3": 4.82, "volume_Å3_per_atom": 18.95, "magnetic_order": "antiferromagnetic", "kind_of_order_is_decided_in_this_method": true, "net_moment_μB_per_formula_unit": 0.0, "dimensions_of_bonding": 3, "is_polar": false, "nearest_neighbours_Å": {"Ti–Nb": 2.77, "Mg–Mg": 2.9}, "neighbours": {"Mg": "8 Mg (4 at 2.90, 2 at 3.13 and 2 at 3.36 Å) and 4 Ti (2 at 3.01 and 2 at 3.43 Å)", "Ti": "4 Nb (2 at 2.77 and 2 at 3.23 Å), 6 Ti (4 at 2.90 and 2 at 3.36 Å) and 4 Mg (2 at 3.01 and 2 at 3.43 Å)", "Nb": "4 Ti (2 at 2.77 and 2 at 3.23 Å) and 10 Nb (6 at 2.85 to 2.90 and 4 at 3.29 to 3.36 Å)"}, "lowest_mixture_of_other_formulas": [{"formula": "Mg", "share_of_atoms": 0.333}, {"formula": "Nb", "share_of_atoms": 0.333}, {"formula": "Ti", "share_of_atoms": 0.333}], "energy_above_that_mixture_meV_per_atom": 46}, "notes_on_the_results": {"notes": ["In its magnetic order, a distortion shifts atoms by up to 0.02 Å, which is averaged out in the structure that is given."]}, "run_times": {"relaxation_and_ground_state": ["The learned potential PET-MAD, first guess at the structure, which DFT may not use (6 atoms): 14 s on 4 vCPUs (AMD EPYC).", "r²SCAN single point, 7 runs (6 atoms): from 10 s (384 k-points, light settings) to 23 s (384 k-points, spin-polarised, light settings) on 4 vCPUs (AMD EPYC), summing to 2.0 min.", "r²SCAN single point, 13 runs (spin-polarised): from 9 s (12 atoms, 192 k-points, light settings) to 2.2 min (24 atoms, 120 k-points, light settings) on 16 vCPUs (AMD EPYC), summing to 6.9 min.", "r²SCAN relaxation, 6 runs: from 11 s (6 atoms, 392 k-points, 6 steps) to 68 s (12 atoms, 480 k-points, spin-polarised, 4 steps) on 16 vCPUs, summing to 3.2 min.", "r²SCAN single point, 4 runs (12 atoms, spin-polarised, light settings): from 24 s (240 k-points) to 36 s (192 k-points) on 16 vCPUs, summing to 2.0 min.", "r²SCAN single point with band energies (24 atoms, 240 k-points, bands at 115 k-points, spin-polarised): 81 s on 16 vCPUs (AMD EPYC).", "Together these used 3.7 vCPU-hours."]}}